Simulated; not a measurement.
{"formula": "Pd4CuAgAu2", "space_group": "P4/mmm", "property": "relaxed structure and formation energy", "method": {"name": "r²SCAN", "program": "dft", "known_error": "On alloys and other crystals with few anions or none in our tests, it missed measured formation enthalpies by 0.05 eV per atom and volumes by 1.5% on average. Its competing phases and elements may have used any of our builds. Put on one zero, their energies agreed within 0.13 meV per atom in nine of ten, but about one magnetic run in fifty ended in another state."}, "notes": ["The values with spin–orbit coupling rest on a further run, with no atom moved. All the others leave it out.", "The hull is built from a list of measured and predicted phases of these elements, in the same method. Most of those were relaxed by a learned potential and then loosely by DFT, which in a few left the potential's cell as it was.", "In our tests the cohesive energies of 22 transition metals missed by 0.4 eV per atom on average, and a compound carries its elements' errors in proportion.", "The states at the Fermi level are averaged over about 0.1 eV.", "A label such as Au1 counts that element's sites, in the structure's order.", "The formation energy is relative to fcc Pd (ferromagnetic in r²SCAN, unlike the real metal; the moments lower that metal by about 10 meV per Pd atom), fcc Cu, fcc Ag and fcc Au.", "Our list of phases has no other structure of this formula, so none was compared."], "caution": "Some of these results are doubtful; see the notes after them.", "structure": {"cell": {"a": 3.968, "c": 7.847}, "sites": [["Pd", "4i", 0, 0.5, 0.2414], ["Cu", "1a", 0, 0, 0], ["Ag", "1d", 0.5, 0.5, 0.5], ["Au", "1b", 0, 0, 0.5], ["Au", "1c", 0.5, 0.5, 0]], "relaxed_in": "r²SCAN", "before_relaxation": {"source": "a calculated one from the Alexandria database", "space_group": "P4/mmm", "cell": {"a": 4.43, "c": 6.582}, "sites": [["Pd", "4i", 0, 0.5, 0.2385], ["Cu", "1a", 0, 0, 0], ["Ag", "1d", 0.5, 0.5, 0.5], ["Au", "1b", 0, 0, 0.5], ["Au", "1c", 0.5, 0.5, 0]]}}, "values": {"formation_energy_eV_per_atom": -0.09, "energy_above_hull_meV_per_atom": 21, "cohesive_energy_eV_per_atom": 3.84, "band_gap_eV": 0.0, "states_at_fermi_level_per_eV_per_atom": 0.49, "unenhanced_sommerfeld_coefficient_mJ_per_K2_per_mol_of_atoms": 1.15, "density_g_per_cm3": 13.32, "volume_Å3_per_atom": 15.44, "magnetic_order": "none", "formation_energy_with_spin_orbit_eV_per_atom": -0.096, "band_gap_with_spin_orbit_eV": 0.0, "states_at_fermi_level_with_spin_orbit_per_eV_per_atom": 0.5, "dimensions_of_bonding": 3, "is_polar": false, "nearest_neighbours_Å": {"Pd–Au": 2.74, "Pd–Cu": 2.74, "Ag–Au": 2.81}, "neighbours": {"Pd": "2 Cu at 2.74 Å, 4 Au (2 at 2.74 and 2 at 2.84 Å), 4 Pd at 2.81 Å and 2 Ag at 2.84 Å [cuboctahedron]", "Cu": "8 Pd at 2.74 Å and 4 Au at 2.81 Å [cuboctahedron]", "Ag": "4 Au at 2.81 Å and 8 Pd at 2.84 Å [cuboctahedron]", "Au1": "4 Ag at 2.81 Å and 8 Pd at 2.84 Å [cuboctahedron]", "Au2": "8 Pd at 2.74 Å and 4 Cu at 2.81 Å [cuboctahedron]"}, "shortest_distances_of_other_pairs_Å": {"Cu–Cu": 3.97, "Ag–Ag": 3.97, "Au–Au": 3.97}, "lowest_mixture_of_other_formulas": [{"formula": "Pd2AgAu", "space_group": "Imma", "share_of_atoms": 0.5, "formation_energy_eV_per_atom": -0.104, "structure_is_by_analogy": true}, {"formula": "PdAu", "space_group": "I4_1/amd", "share_of_atoms": 0.25, "formation_energy_eV_per_atom": -0.111, "structure_is_from": "our own calculations"}, {"formula": "PdCu", "space_group": "Pm-3m", "share_of_atoms": 0.25, "formation_energy_eV_per_atom": -0.124, "structure_is_from": "the Materials Project"}], "energy_above_that_mixture_meV_per_atom": 21}, "notes_on_the_results": {"notes": ["DFT reaches this structure both by itself and after a learned potential has taken the relaxation's first steps. No distortion of lower symmetry was looked for, except any that an order of spins or orbitals brings, so the crystal may be unstable against one.", "The crystal's relaxation moved far from the starting structure.", "No lower state came from starting with parallel spins."]}, "run_times": {"relaxation_and_ground_state": ["The learned potential PET-MAD, first guess at the structure, which DFT may not use (8 atoms): 9 s on 4 vCPUs (Intel Xeon).", "r²SCAN single point, 6 runs (8 atoms): from 4 s (294 k-points, light settings) to 17 s (810 k-points) on 4 vCPUs (AMD EPYC), summing to 68 s.", "r²SCAN relaxation, 4 runs (8 atoms): from 5 s (108 k-points, 5 steps) to 24 s (294 k-points, 6 steps) on 4 vCPUs (AMD EPYC), summing to 51 s.", "r²SCAN relaxation (8 atoms, 810 k-points, 6 steps): 16 s on 16 vCPUs (AMD EPYC).", "r²SCAN single point with band energies (8 atoms, 384 k-points, bands at 186 k-points): 21 s on 4 vCPUs (AMD EPYC).", "r²SCAN single point with density of states (8 atoms, 144 k-points, 1,152-point k-mesh for the density of states): 17 s on 4 vCPUs (AMD EPYC).", "r²SCAN+SOC single point with density of states (8 atoms, 144 k-points, 1,152-point k-mesh for the density of states): 16 s on 16 vCPUs (AMD EPYC).", "Together these used 20 vCPU-minutes."]}}